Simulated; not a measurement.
{"formula": "Ba3Sn2O7", "space_group": "I4/mmm", "property": "band gap under pressure", "method": {"name": "r²SCAN, from cells of slightly less and more volume with the shape and atoms relaxed, at 0 K", "program": "dft", "known_error": "In our tests of r²SCAN on nine mostly stiff crystals without moments, the gap's dE/d ln V was on average 1.0 eV from the measured one and its dE/dP 7 meV per GPa, though a soft crystal's error per GPa can be many times that."}, "notes": ["The slopes leave out spin–orbit coupling, which can change them.", "The remaining notes are on the crystal's structure and ground state.", "The gap in r²SCAN is typically 20 to 30% too narrow, by our tests."], "structure": {"cell": {"a": 4.148, "c": 21.563}, "sites": [["Ba", "2a", 0, 0, 0], ["Ba", "4e", 0, 0, 0.1853], ["Sn", "4e", 0, 0, 0.4038], ["O", "2b", 0, 0, 0.5], ["O", "4e", 0, 0, 0.3083], ["O", "8g", 0, 0.5, 0.0952]], "relaxed_in": "r²SCAN", "starting_structure": "a calculated one from the Open Quantum Materials Database"}, "values": {"gap_slope_with_pressure_meV_per_GPa": 73.8, "gap_slope_with_log_volume_eV": -9.26, "least_direct_gap_slope_with_log_volume_eV": -9.06, "hydrostatic_bulk_modulus_GPa": 125}, "ground_state": {"method": "r²SCAN", "program": "dft", "energy_above_hull_meV_per_atom": 0, "band_gap_eV": 2.62, "band_gap_with_spin_orbit_eV": 2.62, "magnetic_order": "none"}, "notes_on_the_results": {"notes": ["With 2% less and more volume (steps of 0.02 in ln V), and the shape and atoms relaxed, the pressure changes by +2.64 and −2.37 GPa, which is a bulk modulus of 125 GPa. Each 1% of volume changes a by 0.33% and c by 0.34%.", "The r²SCAN gap changes by +183 meV when squeezed and by −187 meV when stretched, so dE/d ln V is −9.26 eV and dE/dP is 73.8 meV per GPa.", "The least direct gap changes by +185 meV when squeezed and by −177 meV when stretched, so its dE/d ln V is −9.06 eV and its dE/dP is 72.2 meV per GPa."]}, "run_times": {"this_property": ["r²SCAN relaxation in a fixed cell, 5 runs (12 atoms, 243 k-points): from 3 s (1 step) to 11 s (6 steps) on 16 vCPUs (AMD EPYC), summing to 41 s.", "r²SCAN single point with band energies, 3 runs (12 atoms, 64 k-points, bands at 27 k-points): 4 s each on 4 vCPUs (AMD EPYC), summing to 12 s.", "Together these used 12 vCPU-minutes."]}}